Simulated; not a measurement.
{"formula": "Cu2MgSiS4", "space_group": "Pmn2_1", "property": "relaxed structure and ground state", "method": {"name": "r²SCAN+D3", "program": "dft", "in_general": "The crystal is relaxed with density functional theory in a plane-wave PAW code, using r²SCAN+D3, with spin. That is r²SCAN, a meta-GGA functional, with the D3(BJ) correction for dispersion forces. DFT starts from a learned potential's guess (PET-MAD or PET-OMat) where that lies near the starting structure, and from the starting structure too where the guess goes far. A few collinear magnetic orders are tried wherever a moment survives, and the relaxation keeps the starting symmetry unless such an order lowers it. All this is at 0 K, for perfectly ordered crystals, without zero-point energy, spin–orbit coupling or a Hubbard U. D3 adds an attraction between pairs of atoms, whose strength goes by their elements and their numbers of neighbours. It is used with Becke–Johnson damping and without its three-body term. D4 has one, but its pair terms differ too, since they depend on charges and have other fitted numbers. In the binding between layers, chains or molecules, that difference outweighed the triples in about half of 38 crystals that we compared. For some elements the pairs' strength can change abruptly with the number of neighbours, which put steps of up to 75 meV per atom in the energies of their measured crystals as we scaled the cells. Such steps turned up with Cr, Mn, Fe, Co, Ni, Ge, Mo, Tc, Ru, Pd, In, Sn, W, Re, Tl and Pb, though seldom with some of them."}, "structure": {"cell": {"a": 7.502, "b": 6.364, "c": 6.138}, "sites": [["Cu", "4b", 0.2478, 0.1771, 0], ["Mg", "2a", 0, 0.3433, 0.4893], ["Si", "2a", 0, 0.6781, 0.9917], ["S", "2a", 0, 0.3579, 0.8882], ["S", "2a", 0, 0.6953, 0.3392], ["S", "4b", 0.2289, 0.8385, 0.8687]], "relaxed_in": "r²SCAN+D3", "starting_structure": "a measured one from the Crystallography Open Database", "before_relaxation": {"space_group": "Pmn2_1", "cell": {"a": 7.563, "b": 6.448, "c": 6.179}, "sites": [["Cu", "4b", 0.2474, 0.1775, 0], ["Mg", "2a", 0, 0.3456, 0.4927], ["Si", "2a", 0, 0.6773, 0.9934], ["S", "2a", 0, 0.3632, 0.8857], ["S", "2a", 0, 0.6917, 0.3361], ["S", "4b", 0.2286, 0.8357, 0.8725]]}}, "values": {"volume_Å3_per_atom": 18.32, "density_g_per_cm3": 3.49, "formation_energy_eV_per_atom": -0.846, "band_gap_eV": 2.31, "least_direct_gap_eV": 2.31, "magnetic_order": "none"}, "measured": ["Measured at an unlisted temperature: a = 7.563 Å, b = 6.448 Å and c = 6.179 Å (Liu et al., Journal of Solid State Chemistry, 2013; COD 1562593). The relaxed volume is 2.8% smaller. In the measured cell, the relaxed fractional coordinates put every atom within 0.04 Å of its measured place."], "notes_on_the_results": {"notes": ["Relaxed Cu₂MgSiS₄: space group Pmn2_1, 16 atoms in the primitive cell, 18.32 Å³ per atom, 3.49 g/cm³", "Neighbours: Cu has 4 S at 2.27 to 2.31 Å [CuS₄ tetrahedron, angles 103 to 113°]. Mg has 4 S (1 at 2.42 and 3 at 2.45 Å) [MgS₄ tetrahedron]. Si has 4 S (1 at 2.13 and 3 at 2.14 Å) [SiS₄ tetrahedron]. S1 has 1 Si at 2.13 Å, 2 Cu at 2.29 Å and 1 Mg at 2.45 Å. S2 has 1 Si at 2.14 Å, 2 Cu at 2.28 Å and 1 Mg at 2.42 Å. S3 has 1 Si at 2.14 Å, 2 Cu at 2.27 and 2.31 Å and 1 Mg at 2.45 Å. The shortest Cu–Mg distance is 3.59 Å, Cu–Si 3.68 Å, Cu–Cu 3.72 Å and Mg–Si 3.72 Å.", "Formation energy: −0.846 eV per atom, from fcc Cu (space group Fm-3m), hcp Mg (space group P6_3/mmc), Si (space group Fd-3m) and orthorhombic S₈ (space group Fddd).", "Magnetism: no moments survive from a start with parallel spins.", "Band gap (r²SCAN+D3): 2.31 eV, direct, at Γ."]}, "run_times": {"this_calculation": ["r²SCAN+D3 single point, 2 runs (16 atoms): 21 s (150 k-points) and 36 s (36 k-points, spin-polarised) on 4 vCPUs.", "r²SCAN+D3 relaxation (16 atoms, 36 k-points, 6 steps): 18 s on 4 vCPUs (AMD EPYC).", "r²SCAN+D3 single point with band energies (16 atoms, 36 k-points, bands at 72 k-points): 18 s on 16 vCPUs (Intel Xeon).", "r²SCAN+D3 single point with band energies (16 atoms, 36 k-points, bands at 11 k-points): 11 s on 4 vCPUs (AMD EPYC).", "s-dftd3, D3 dispersion energies at several volumes (16 atoms): 2 s on 4 vCPUs (AMD EPYC).", "Together these used 11 vCPU-minutes."]}}